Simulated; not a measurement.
{"formula": "BaMnFeF7", "space_group": "P2_1/c", "property": "a calculation that gave no result", "of": {"calculation": "magnetocrystalline anisotropy", "settings": {"functional": "r2SCAN", "self-consistent": false}}, "method": {"name": "magnetocrystalline anisotropy, for the crystal as relaxed in r²SCAN+U (U = 1.7 eV on Mn and 2.5 eV on Fe)", "program": "dft"}, "notes": ["The remaining notes are on the crystal's structure and ground state.", "In our tests on five chlorides and bromides, the gap in r²SCAN with a U was up to 1.5 eV too narrow. We have tested no fluoride, whose gap may be several eV too narrow.", "r²SCAN+U can choose the wrong magnetic order, or give one to a crystal that really has none."], "structure": {"cell": {"a": 5.513, "b": 10.99, "c": 9.16, "beta": 94.55}, "sites": [["Ba", "4e", 0.2277, 0.1678, 0.0411], ["Mn", "4e", 0.188, 0.5642, 0.1197], ["Fe", "4e", 0.3058, 0.6214, 0.7349], ["F", "4e", 0.013, 0.5185, 0.7176], ["F", "4e", 0.0988, 0.735, 0.2129], ["F", "4e", 0.1423, 0.1, 0.5076], ["F", "4e", 0.2871, 0.5961, 0.5235], ["F", "4e", 0.3433, 0.6471, 0.9429], ["F", "4e", 0.4056, 0.2151, 0.7841], ["F", "4e", 0.4922, 0.0296, 0.2531]], "relaxed_in": "r²SCAN+U (U = 1.7 eV on Mn and 2.5 eV on Fe)", "starting_structure": "a measured one from the Crystallography Open Database"}, "ground_state": {"method": "r²SCAN+U", "program": "dft", "energy_above_hull_meV_per_atom": 0, "magnetic_order": "ferrimagnetic"}, "notes_on_the_results": {"notes": ["The anisotropy is not settled, since the spins' response to spin–orbit coupling comes out unstable. An unstable response may be the method's fault, or the calculated collinear order may be no minimum."]}, "run_times": {"this_calculation": ["r²SCAN single point with force-theorem magnetic anisotropy, stopped by an error, 3 runs (40 atoms, 20 k-points, spin-polarised): 70 s to 2.1 min each on 16 vCPUs, summing to 4.8 min."]}}